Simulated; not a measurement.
{"formula": "CsMn2PdBr8", "space_group": "P-1", "property": "Bader charges", "method": {"name": "r²SCAN+U+rVV10 (U = 1.7 eV on Mn), with Bader's analysis of the density", "program": "our DFT code", "known_error": "In our tests on over 100 crystals, our DFT code's and VASP's mean charges of an element differed by 0.01 e in the median, and by about 0.3 e at most, in perchlorates, where our DFT code's match a calculation with all the electrons."}, "notes": ["Sites are numbered by element in the order of the structure's list, and are given only where an element's atoms differ by 0.05 e or more.", "A Bader charge is not an oxidation state: in a salt it's usually smaller, and in an alloy it also counts how the atoms share the space.", "Our own script averages the atoms' charges, and gives any maximum of the density on a bond between two like atoms of a non-metal or metalloid to those atoms.", "The remaining notes are on the crystal's structure and ground state.", "r²SCAN+U+rVV10 can choose the wrong magnetic order, or give one to a crystal that really has none."], "caution": "The crystal's structure or ground state is in some doubt; see the notes after the results.", "structure": {"cell": {"a": 6.575, "b": 6.605, "c": 9.346, "alpha": 91.77, "beta": 91.41, "gamma": 117.66}, "sites": [["Cs", "1a", 0, 0, 0], ["Mn", "2i", 0.3437, 0.668, 0.2718], ["Pd", "1b", 0, 0, 0.5], ["Br", "2i", 0.029, 0.3222, 0.6636], ["Br", "2i", 0.291, 0.9606, 0.6552], ["Br", "2i", 0.3332, 0.3007, 0.3372], ["Br", "2i", 0.3339, 0.6716, 0.0105]], "relaxed_in": "r²SCAN+U+rVV10 (U = 1.7 eV on Mn)", "starting_structure": "a calculated one from the Alexandria database"}, "values": {"mean_charges_e": {"Cs": 0.85, "Mn": 1.31, "Pd": 0.67, "Br": -0.52}, "charges_of_unlike_sites_e": {"Br1": -0.45, "Br2": -0.43, "Br3": -0.53, "Br4": -0.67}, "mean_basin_volumes_Å3": {"Cs": 37.2, "Mn": 14.9, "Pd": 15.5, "Br": 34.6}}, "ground_state": {"method": "r²SCAN+U+rVV10", "program": "our DFT code", "energy_above_hull_meV_per_atom": 88, "magnetic_order": "antiferromagnetic", "kind_of_order_is_decided_in_this_method": false}, "notes_on_the_results": {"notes": ["The remaining notes are on the crystal's structure and ground state.", "The crystal's relaxation began in space group P-3 with 12 atoms in the primitive cell, and didn't keep that symmetry.", "The magnetic order is undecided, since the lowest states are too close to rank with confidence.", "Against the structure on which the magnetic orders were first compared, the lowest one's relaxation strains the crystal by up to 4.3% and shifts atoms by up to 0.07 Å.", "The crystal has moments on Pd, which has no U, and in our tests on such compounds the gap in r²SCAN+U+rVV10 was typically a third of HSE06's."]}, "run_times": {"this_property": ["Our DFT code, r²SCAN+U+rVV10 single point with Bader charges (24 atoms, 72 k-points, spin-polarised): 2.3 min on 16 vCPUs (Intel Xeon)."]}}